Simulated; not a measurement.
{"formula": "Sr6Lu2Al4O15", "space_group": "C2", "property": "relaxed structure and formation energy", "method": {"name": "r²SCAN", "program": "dft", "known_error": "On oxides and halides in our tests, it missed measured formation enthalpies by 0.07 eV per atom and volumes by 1% on average. Its competing phases and elements may have used any of our builds. Put on one zero, their energies agreed within 0.13 meV per atom in nine of ten, but about one magnetic run in fifty ended in another state."}, "notes": ["A learned potential took the relaxation's first steps, and DFT finished it. No distortion of lower symmetry was looked for, except any that an order of spins or orbitals brings, so the crystal may be unstable against one.", "The hull is built from a list of measured and predicted phases of these elements, in the same method. Most of those were relaxed by a learned potential and then loosely by DFT, which in a few left the potential's cell as it was.", "A label such as Sr1 counts that element's sites, in the structure's order.", "The formation energy is relative to fcc Sr (ferromagnetic in r²SCAN, unlike the real metal; the moments lower that metal by about 8 meV per Sr atom), hcp Lu (ferromagnetic in r²SCAN, unlike the real metal; the moments lower that metal by about 25 meV per Lu atom), fcc Al and O₂ molecules.", "Our list of phases has no other structure of this formula, so none was compared.", "The gap in r²SCAN is typically 20 to 30% too narrow, by our tests."], "structure": {"cell": {"a": 17.457, "b": 5.705, "c": 7.646, "beta": 90.94}, "sites": [["Sr", "2a", 0, 0, 0], ["Sr", "2b", 0, 0.9358, 0.5], ["Sr", "4c", 0.1603, 0.5582, 0.9694], ["Sr", "4c", 0.1734, 0.5382, 0.5023], ["Lu", "4c", 0.1573, 0.0354, 0.2468], ["Al", "4c", 0.0137, 0.5, 0.2273], ["Al", "4c", 0.1912, 0.0461, 0.756], ["O", "2a", 0, 0.497, 0], ["O", "4c", 0.0466, 0.2173, 0.2742], ["O", "4c", 0.0708, 0.6114, 0.6913], ["O", "4c", 0.0881, 0.7087, 0.2575], ["O", "4c", 0.1382, 0.0315, 0.9506], ["O", "4c", 0.1599, 0.0371, 0.535], ["O", "4c", 0.2391, 0.3196, 0.2271], ["O", "4c", 0.2424, 0.3123, 0.7672]], "relaxed_in": "r²SCAN", "before_relaxation": {"source": "a guess, made by putting other elements into another crystal's structure, and relaxing or resizing it with learned potentials", "space_group": "C2", "cell": {"a": 17.478, "b": 5.708, "c": 7.645, "beta": 90.94}, "sites": [["Sr", "2a", 0, 0, 0], ["Sr", "2b", 0, 0.933, 0.5], ["Sr", "4c", 0.1596, 0.5564, 0.9691], ["Sr", "4c", 0.1729, 0.5335, 0.5008], ["Lu", "4c", 0.1577, 0.0324, 0.2466], ["Al", "4c", 0.014, 0.4984, 0.2278], ["Al", "4c", 0.1923, 0.0443, 0.7564], ["O", "2a", 0, 0.4946, 0], ["O", "4c", 0.0475, 0.216, 0.2743], ["O", "4c", 0.0702, 0.6068, 0.6888], ["O", "4c", 0.0878, 0.7093, 0.2566], ["O", "4c", 0.138, 0.0252, 0.949], ["O", "4c", 0.1614, 0.0315, 0.535], ["O", "4c", 0.2367, 0.3222, 0.2244], ["O", "4c", 0.2414, 0.3139, 0.7671]]}}, "values": {"formation_energy_eV_per_atom": -3.353, "energy_above_hull_meV_per_atom": 0, "cohesive_energy_eV_per_atom": 6.18, "band_gap_eV": 4.74, "gap_is_direct": false, "least_direct_gap_eV": 4.82, "density_g_per_cm3": 5.34, "volume_Å3_per_atom": 14.1, "magnetic_order": "none", "dimensions_of_bonding": 3, "is_polar": true, "nearest_neighbours_Å": {"Al–O": 1.73, "Lu–O": 2.17, "Sr–O": 2.36}, "neighbours": {"Sr1 and Sr2": "8 O at 2.45 to 2.98 Å [more O from 3.48 Å]", "Sr3 and Sr4": "9 O at 2.36 to 3.03 Å [more O from 3.34 Å]", "Lu": "6 O at 2.17 to 2.28 Å [LuO₆ octahedron, angles 84 to 104°]", "Al1 and Al2": "4 O at 1.73 to 1.78 Å [AlO₄ tetrahedron, angles 103 to 130°]", "O1": "2 Al at 1.75 Å (179° apart) and 4 Sr (2 at 2.83, 1 at 2.84 and 1 at 2.87 Å)", "O2": "1 Al at 1.75 Å, 1 Lu at 2.21 Å and 2 Sr at 2.50 and 2.56 Å", "O3": "1 Al at 1.73 Å and 3 Sr (1 at 2.36, 1 at 2.64 and 1 at 2.65 Å)", "O4, O6 and O7": "1 Al at 1.77 to 1.78 Å, 1 Lu at 2.17 to 2.22 Å and 4 Sr at 2.57 to 3.01 Å", "O5": "1 Al at 1.77 Å, 1 Lu at 2.28 Å and 3 Sr (1 at 2.45, 1 at 2.73 and 1 at 3.03 Å)", "O8": "1 Al at 1.76 Å, 1 Lu at 2.17 Å and 4 Sr (1 at 2.55, 1 at 2.67 and 2 at 2.99 Å)"}, "shortest_distances_of_other_pairs_Å": {"Sr–Al": 3.1, "Sr–Lu": 3.31, "Al–Al": 3.5, "Sr–Sr": 3.58, "Lu–Al": 3.65}, "lowest_mixture_of_other_formulas": [{"formula": "Sr10Al6O19", "space_group": "C2/c", "share_of_atoms": 0.471, "formation_energy_eV_per_atom": -3.199, "structure_is_from": "the Materials Project"}, {"formula": "Sr3Al4O9", "space_group": "P-1", "share_of_atoms": 0.269, "formation_energy_eV_per_atom": -3.296, "structure_is_by_analogy": true}, {"formula": "SrLu2O4", "space_group": "Pnma", "share_of_atoms": 0.259, "formation_energy_eV_per_atom": -3.634, "structure_is_from": "the Materials Project"}], "energy_above_that_mixture_meV_per_atom": -14}, "notes_on_the_results": {"notes": ["Through its 8 to 9 O, each Sr shares faces with 2 to 5 Sr, 1 to 2 Lu and 0 to 1 Al, edges with 0 to 4 Sr, 0 to 2 Lu and 2 to 5 Al, and corners with 4 to 9 Sr and 0 to 4 Al. Through its 6 O, Lu shares faces with 5 Sr, edges with 3 Sr, and corners with 6 Al. Through its 4 O, Al1 shares edges with 5 Sr, and corners with 3 Sr, 2 Lu and 1 Al (Al–O–Al 179°). Through its 4 O, Al2 shares a face with 1 Sr, edges with 5 Sr, and corners with 2 Sr and 4 Lu.", "The relaxed crystal is itself among the listed phases, one built by analogy with a form of Sr₆Y₂Al₄O₁₅.", "No moments survive from a start with parallel spins.", "The band gap is indirect, from the zone-boundary point k = (0.5, 0.5, 0) to Γ. The least direct gap lies at Γ. Here k is in the reciprocal axes of the conventional cell."]}, "run_times": {"relaxation_and_ground_state": ["The learned potential PET-MAD, first guess at the structure, which DFT may not use (27 atoms): 9 s on 4 vCPUs (AMD EPYC).", "r²SCAN single point (27 atoms, 24 k-points, spin-polarised): 36 s on 4 vCPUs (Intel Xeon).", "r²SCAN single point (27 atoms, 120 k-points): 21 s on 16 vCPUs (Intel Xeon).", "r²SCAN relaxation (27 atoms, 24 k-points, 5 steps): 17 s on 16 vCPUs (Intel Xeon).", "r²SCAN single point with band energies, 2 runs (27 atoms, 24 k-points): 11 s (bands at 13 k-points) and 23 s (bands at 63 k-points) on 16 vCPUs (Intel Xeon).", "Together these used 22 vCPU-minutes."]}}